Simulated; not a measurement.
{"formula": "La2Fe5B4", "space_group": "Fmmm", "property": "magnetic moments under pressure", "method": {"name": "r²SCAN, from cells of slightly less and more volume with the shape and atoms relaxed, at 0 K", "program": "dft", "known_error": "In our tests of r²SCAN on three strongly magnetic metals, the net moment's fall with pressure was within 12% of the measured one in two of them, but three times too small in YFe₂, and in 29 crystals whose d ln m/d ln V was 1 or more, another meta-GGA found no magnetic order in half, and typically differed by a factor of two in the rest."}, "notes": ["The remaining notes are on the crystal's structure and ground state.", "r²SCAN puts the magnetic metals Cr, Fe and Co too low in energy beside many of their compounds, so one that has been made can seem unstable, most of all where that element is among its competing phases.", "r²SCAN can give a metal moments that are too large, or that the real one lacks, and can choose the wrong order."], "caution": "The crystal's structure or ground state is in some doubt; see the notes after the results.", "values": {"log_moment_slope_with_log_volume": 1.7, "hydrostatic_bulk_modulus_GPa": 140}, "structure": {"cell": {"a": 5.248, "b": 9.832, "c": 10.959}, "sites": [["La", "8i", 0, 0, 0.3498], ["Fe", "4a", 0, 0, 0], ["Fe", "8e", 0.25, 0.25, 0], ["Fe", "8f", 0.25, 0.25, 0.25], ["B", "16m", 0, 0.1664, 0.1319]], "relaxed_in": "r²SCAN", "starting_structure": "a calculated one from the Alexandria database"}, "ground_state": {"method": "r²SCAN", "program": "dft", "energy_above_hull_meV_per_atom": 104, "magnetic_order": "ferrimagnetic"}, "notes_on_the_results": {"notes": ["With 2% less and more volume (steps of 0.02 in ln V), and the shape and atoms relaxed, in the same magnetic order, the pressure changes by +2.91 and −2.69 GPa, which is a bulk modulus of 140 GPa. Each 1% of volume changes a by 0.27%, b by 0.42% and c by 0.31%.", "The integral of the spin density's size, which is 0.93 μB per atom, changes by −3.42% when squeezed and by +3.38% when stretched, so d ln m/d ln V is 1.70. The net moment changes by −0.027 and +0.014 μB per formula unit.", "The remaining notes are on the crystal's structure and ground state.", "Another structure of this formula, one built by analogy with a form of La₂Ni₅B₄, in space group C2/m, lies 6 meV per atom below the crystal."]}, "run_times": {"this_property": ["r²SCAN relaxation in a fixed cell, 6 runs (11 atoms, 768 k-points, spin-polarised): from 30 s (2 steps) to 48 s (4 steps) on 16 vCPUs, summing to 3.9 min."]}}